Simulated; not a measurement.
{"formula": "MgAg6Zn3", "space_group": "P2_1/m", "property": "plasma frequency and Fermi velocity", "method": {"name": "r²SCAN", "program": "The DFT code and BoltzTraP2 26.3.1", "known_error": "In our tests on 28 metals, its plasma frequencies missed the measured ones by 13% in the median and were mostly too high, most of all in the magnets Fe and FeSn, at 1.7 and 2.6 times the measured."}, "notes": ["The sums over the Fermi surface are at 300 K, without spin–orbit coupling. The plasma frequency is Drude's, unscreened. All electrons are taken to have one mean free path λ, which isn't calculated. Correlations that make electrons heavier are left out."], "caution": "Some of these results are doubtful; see the notes after them.", "structure": {"cell": {"a": 8.121, "b": 4.376, "c": 9.372, "beta": 100.87}, "sites": [["Mg", "2e", 0.0566, 0.25, 0.3964], ["Ag", "2e", 0.1688, 0.25, 0.7129], ["Ag", "2e", 0.3729, 0.25, 0.3037], ["Ag", "2e", 0.5405, 0.25, 0.8987], ["Ag", "2e", 0.734, 0.25, 0.4803], ["Ag", "2e", 0.8459, 0.25, 0.7857], ["Ag", "2e", 0.9423, 0.25, 0.0905], ["Zn", "2e", 0.2502, 0.25, 1.014], ["Zn", "2e", 0.4523, 0.25, 0.5996], ["Zn", "2e", 0.6535, 0.25, 0.1869]], "relaxed_in": "r²SCAN", "starting_structure": "a calculated one from the Alexandria database"}, "values": {"plasma_frequency_eV": 7.59, "rms_fermi_velocity_1e5_m_per_s": 11.7, "resistivity_times_mean_free_path_1e-16_ohm_m2": 10.4, "lowest_plasma_frequency_eV": 7.05, "highest_plasma_frequency_eV": 8.15, "resistivity_times_mean_free_path_along_best_axis_1e-16_ohm_m2": 9.19, "resistivity_times_mean_free_path_along_worst_axis_1e-16_ohm_m2": 12.0}, "ground_state": {"method": "r²SCAN", "program": "dft", "energy_above_hull_meV_per_atom": 18, "magnetic_order": "none"}, "notes_on_the_results": {"notes": ["The plasma frequency is 8.15 eV along b, 7.52 at 20° from c and 7.05 at 20° from the normal to the bc plane, with a root mean square of 7.59. On their own k-mesh, these sums have 0.26 states per eV and atom at the Fermi level.", "The resistivity times λ is 9.19 × 10⁻¹⁶ Ω m² along b, 10.5 at 18° from c and 12.0 at 18° from the normal to the bc plane, with a harmonic mean of 10.4.", "A check of the slopes at some points suggests that the interpolation makes the plasma frequency about 3% too low."]}, "run_times": {"this_property": ["r²SCAN single point with band energies, 35 runs (20 atoms, 144 k-points): from 29 s (bands at 64 k-points) to 2.3 min (bands at 420 k-points) on 16 vCPUs, summing to 37 min.", "BoltzTraP2, band interpolation and Boltzmann transport, 4 runs (20 atoms, 9 bands): from 10 s (64 irreducible k-points) to 22 s (1,260 irreducible k-points) on 4 vCPUs (AMD EPYC), summing to 60 s.", "BoltzTraP2, band interpolation and Boltzmann transport, 2 runs (20 atoms, 9 bands): 53 s (3,564 irreducible k-points) and 5.0 min (10,277 irreducible k-points) on 32 vCPUs.", "Together these used 13 vCPU-hours."]}}